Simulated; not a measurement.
{"formula": "AgRhO3", "space_group": "Pmma", "property": "magnetic ground state among collinear orders", "method": {"name": "r²SCAN", "program": "dft", "known_error": "On oxides and halides that come out as metals without a U in our tests, it told rightly whether a magnet has a net moment or is an antiferromagnet in 25 of 44, and gave moments to 32 of 38 that have no magnetic order. Its competing phases and elements may have used any of our builds. Put on one zero, their energies agreed within 0.13 meV per atom in nine of ten, but about one magnetic run in fifty ended in another state."}, "notes": ["The moments are spins alone, and a site's is that within a sphere whose radius is about 0.4 of its atom's shortest bond.", "A label such as O1 counts that element's sites, in the structure's order.", "Without a U, r²SCAN can turn an insulating oxide or halide with moments into a metal.", "r²SCAN can give a metal moments that are too large, or that the real one lacks, and can choose the wrong order."], "structure": {"cell": {"a": 7.216, "b": 3.046, "c": 5.292}, "sites": [["Ag", "2e", 0.25, 0, 0.4859], ["Rh", "2b", 0, 0.5, 0], ["O", "2f", 0.25, 0.5, 0.1251], ["O", "4i", 0.0302, 0, 0.7577]], "relaxed_in": "r²SCAN", "starting_structure": "a calculated one from the Alexandria database"}, "values": {"magnetic_order": "antiferromagnetic", "kind_of_order_is_decided_in_this_method": false, "net_moment_μB_per_formula_unit": 0.0, "site_moments_μB": {"Ag": [0.07, -0.07], "Rh": [0.29, -0.29], "O1": [0.15, -0.15], "O2": [0.06, -0.06]}}, "ground_state": {"method": "r²SCAN", "program": "dft", "energy_above_hull_meV_per_atom": 64}, "notes_on_the_results": {"notes": ["The magnetic order is undecided, since the lowest states are too close to rank with confidence. The values are for one of them. Spins are parallel out to 4.72 Å, and opposed in all of the Rh–Rh pairs at 5.29 Å and in 2/3 at 6.10 Å. The spins form alternating (001) layers, 5.3 Å apart.", "This is the lowest state found from eight collinear starts. With the two compared states relaxed and with the full k-points, this state lies 1.9 meV per Rh below the state without moments."]}}